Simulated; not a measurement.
{"formula": "Rh5Ge2As", "space_group": "Pbam", "property": "plasma frequency and Fermi velocity", "method": {"name": "r²SCAN", "program": "The DFT code and BoltzTraP2 26.3.1", "known_error": "In our tests on 28 metals, its plasma frequencies missed the measured ones by 13% in the median and were mostly too high, most of all in the magnets Fe and FeSn, at 1.7 and 2.6 times the measured."}, "notes": ["BoltzTraP2 interpolated the bands from 414 irreducible k-points. The sums over the Fermi surface are at 300 K, without spin–orbit coupling. The plasma frequency is Drude's, unscreened. All electrons are taken to have one mean free path λ, which isn't calculated. Correlations that make electrons heavier are left out."], "values": {"plasma_frequency_eV": 2.25, "rms_fermi_velocity_1e5_m_per_s": 2.5, "resistivity_times_mean_free_path_1e-16_ohm_m2": 29.0, "lowest_plasma_frequency_eV": 2.05, "highest_plasma_frequency_eV": 2.52, "resistivity_times_mean_free_path_along_best_axis_1e-16_ohm_m2": 22.5, "resistivity_times_mean_free_path_along_worst_axis_1e-16_ohm_m2": 37.9}, "structure": {"cell": {"a": 5.617, "b": 10.716, "c": 3.833}, "sites": [["Rh", "2a", 0, 0, 0], ["Rh", "4g", 0.1616, 0.2907, 0], ["Rh", "4h", 0.1592, 0.6086, 0.5], ["Ge", "4h", 0.0717, 0.8381, 0.5], ["As", "2c", 0, 0.5, 0]], "relaxed_in": "r²SCAN", "starting_structure": "a calculated one from the Alexandria database"}, "ground_state": {"method": "r²SCAN", "program": "dft", "energy_above_hull_meV_per_atom": 57, "magnetic_order": "none"}, "notes_on_the_results": {"notes": ["The plasma frequency is 2.52 eV along b, 2.14 along c and 2.05 along a, with a root mean square of 2.25. On their own k-mesh, these sums have 0.45 states per eV and atom at the Fermi level.", "The resistivity times λ is 22.5 × 10⁻¹⁶ Ω m² along b, 30.7 along c and 37.9 along a, with a harmonic mean of 29.0."]}, "run_times": {"this_property": ["r²SCAN single point with band energies, 5 runs (16 atoms, 192 k-points): from 11 s (bands at 70 k-points) to 25 s (bands at 320 k-points) on 16 vCPUs (AMD EPYC), summing to 92 s.", "BoltzTraP2, band interpolation and Boltzmann transport, 3 runs (16 atoms, 8 bands): from 3 s (70 irreducible k-points) to 4 s (414 irreducible k-points) on 4 vCPUs (AMD EPYC), summing to 10 s.", "Together these used 25 vCPU-minutes."]}}